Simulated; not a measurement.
{"material": "amorphous Si₈₆B₇Zr₇ oxynitride with 74% N", "family": "silicate glasses and oxynitrides", "design": {"base": "Si", "second": "B", "second_percent": 7, "third": "Zr", "third_percent": 7, "fourth": null, "fourth_percent": 0, "nitrogen": 74}, "nominal_atomic_percent": {"B": 2.88, "N": 43.6, "O": 15.32, "Si": 35.33, "Zr": 2.88}, "method": "One cell of this glass, which learned potentials quenched from the melt and DFT then relaxed. One cell's values scatter about the glass's. Springs kept the hot anions from pairing. So fast a quench leaves more disorder than a real glass has, and the composition may really crystallise or unmix. VASP then calculated the cells in r²SCAN+rVV10 at one k-point, without spin. A cell counts as relaxed if no force is over 0.15 eV/Å. A learned potential proposes how the ions follow a strain or a field, and directions in which it slides are pinned. That can leave one cell's modulus a fifth too high. The moduli are Voigt's averages, an upper bound. Neighbours are counted within 1.32 times the cation's usual distance to its three nearest anions, and their means are over the cations. The mean bond length averages each kind of bond's median. The formation energy is from the elements' crystals and molecules, whose runs had their own cutoff and k-meshes, with no correction. The electrons' responses are plain r²SCAN's. The spectrum is of independent electrons on a finer mesh, with the empty bands raised by HSE06's shift. Tauc's line is fitted where α is 30,000 to 200,000 per cm, and no gap is given where it ends well below the cells' lowest transitions. The index is at 633 nm, from ε∞ in a finite field, with that spectrum's dispersion.", "check_against_measurements": {"summary": "Against measurements on dense films and bulk glasses of oxides and oxynitrides, this method's mean error, and its root-mean-square error in a change, were: density 1% low and 5% (45 cases); Young's modulus 18% low and 21% (29 cases); index 1% high and 3% (34 cases); dielectric constant κ 3% low and 37% (76 cases); Tauc gap 13% low and 23% (31 cases, and 1 with no value). Over amorphous materials of all sorts, they were 1% high and 2% for 50 bond lengths, and 1% high and 13% for 53 coordination numbers. No formation energy or thermal conductivity was compared.", "properties": {"density": {"bar": "met", "least_change_taken_as_resolved": "12%"}, "Young's modulus": {"bar": "missed, with an error in a change of 21% (23% among films), against a bar of 11% and 64% for predicting no change", "least_change_taken_as_resolved": "26%"}, "refractive index": {"bar": "missed, with an error in a change of 4.1% among films, against a bar of 3.5% and 19% for predicting no change", "least_change_taken_as_resolved": "7%"}, "dielectric constant κ": {"bar": "missed, with an error in a change of 37% (45% among films), against a bar of 15% and 90% for predicting no change", "least_change_taken_as_resolved": "45%"}, "Tauc gap": {"bar": "missed, with an error in a change of 23%, against a bar of 9% and 39% for predicting no change", "least_change_taken_as_resolved": "26%"}, "mean bond length": {"bar": "missed, with an error in a change of 2.7% among films, against a bar of 2% and 22% for predicting no change", "least_change_taken_as_resolved": "4%"}, "mean coordination number": {"bar": "missed, with an error in a change of 13% (15% among films), against a bar of 10% and 69% for predicting no change", "least_change_taken_as_resolved": "17%"}}}, "atoms_in_the_cell": {"B": 3, "N": 45, "O": 15, "Si": 36, "Zr": 3}, "density_g_per_cm3": 3.065, "youngs_modulus_gpa": 174.095, "mean_coordination": 4.0, "mean_bond_length_angstrom": 1.738, "formation_energy_ev_per_atom": -1.468, "static_dielectric_constant": 8.253, "refractive_index": 1.971, "tauc_gap_ev": 3.799, "bulk_modulus_gpa": 135.903, "shear_modulus_gpa": 67.662, "electronic_dielectric_constant": 3.765, "hse06_gap_between_levels_at_gamma_ev": 3.892, "failures": [], "structure_from_the_learned_potential": {"cubic_cell_side_angstrom": 10.598, "positions_angstrom": {"B": [[9.549, 2.742, 5.437], [1.459, 1.925, 6.156], [3.636, 3.613, 9.922]], "N": [[8.687, 1.637, 5.725], [2.482, 2.291, 5.253], [9.837, 5.014, 3.34], [2.141, 10.38, 4.123], [9.06, 6.572, 10.1], [5.916, 7.553, 8.297], [7.477, 3.935, 0.083], [2.133, 4.519, 3.556], [1.621, 0.031, 8.818], [9.902, 7.704, 7.909], [10.103, 0.232, 3.29], [0.027, 1.497, 10.289], [2.969, 2.613, 0.377], [3.585, 5.1, 10.399], [1.724, 4.886, 6.158], [0.207, 5.056, 8.418], [4.818, 0.517, 4.634], [5.044, 2.882, 9.764], [7.592, 9.936, 4.031], [4.989, 8.628, 6.031], [8.357, 2.659, 2.422], [3.241, 6.74, 7.35], [10.406, 2.704, 4.302], [0.511, 2.805, 1.992], [4.791, 5.661, 2.186], [5.776, 1.694, 1.524], [9.762, 9.512, 5.554], [7.798, 2.534, 8.392], [7.899, 1.164, 10.567], [4.095, 0.221, 10.082], [6.173, 9.302, 0.117], [1.046, 0.532, 6.193], [3.869, 0.42, 6.93], [0.892, 2.527, 7.322], [4.151, 9.852, 2.1], [9.807, 8.047, 2.711], [4.244, 7.739, 0.139], [6.341, 6.323, 10.587], [0.203, 8.832, 0.043], [7.862, 5.874, 2.167], [5.924, 6.01, 6.021], [5.864, 4.633, 8.053], [6.906, 0.19, 6.624], [3.423, 6.809, 4.611], [1.683, 0.321, 1.209]], "O": [[6.871, 4.548, 3.853], [8.192, 9.807, 1.603], [6.34, 2.915, 6.136], [1.013, 7.548, 5.765], [4.275, 4.153, 5.404], [8.137, 5.779, 7.685], [9.587, 3.899, 6.213], [3.689, 8.974, 8.488], [1.05, 6.392, 1.449], [9.578, 0.613, 8.18], [8.428, 9.309, 9.562], [1.883, 8.483, 2.271], [2.923, 3.652, 8.633], [6.078, 7.287, 3.768], [9.151, 6.96, 5.108]], "Si": [[0.581, 3.915, 3.302], [6.508, 3.504, 9.183], [4.482, 1.738, 0.265], [0.841, 10.472, 10.379], [4.418, 7.951, 7.522], [0.518, 7.913, 1.514], [1.419, 2.038, 0.787], [7.832, 5.662, 0.381], [8.929, 9.581, 3.016], [0.402, 4.125, 7.033], [0.546, 0.897, 7.804], [9.322, 6.626, 3.505], [2.321, 6.559, 5.938], [8.258, 10.535, 5.49], [2.483, 10.028, 2.465], [4.705, 6.076, 0.533], [9.585, 8.196, 9.561], [9.5, 6.081, 8.475], [8.276, 4.297, 2.998], [10.065, 7.942, 6.17], [3.207, 0.719, 5.25], [6.258, 5.862, 2.986], [7.637, 10.104, 0.125], [5.556, 4.323, 6.359], [2.731, 3.946, 5.082], [9.033, 1.635, 9.37], [3.326, 10.543, 8.531], [9.915, 1.885, 2.869], [7.392, 1.893, 6.839], [4.483, 9.441, 0.473], [5.085, 7.203, 5.083], [5.302, 10.345, 6.134], [6.558, 6.128, 7.603], [7.304, 2.405, 1.027], [5.86, 7.809, 9.963], [0.496, 10.423, 4.75]], "Zr": [[2.819, 6.25, 2.676], [2.378, 5.465, 8.788], [5.837, 0.129, 2.966]]}}, "structure_relaxed_by_dft": {"cubic_cell_side_angstrom": 10.583, "positions_angstrom": {"B": [[9.541, 2.739, 5.431], [1.453, 1.924, 6.146], [3.63, 3.617, 9.904]], "N": [[8.683, 1.633, 5.725], [2.475, 2.293, 5.25], [9.812, 5.009, 3.352], [2.134, 10.37, 4.109], [9.049, 6.571, 10.099], [5.925, 7.545, 8.275], [7.474, 3.927, 0.088], [2.122, 4.52, 3.567], [1.625, 0.014, 8.799], [9.891, 7.687, 7.902], [10.084, 0.227, 3.285], [0.032, 1.498, 10.25], [2.954, 2.622, 0.362], [3.565, 5.098, 10.373], [1.735, 4.887, 6.172], [0.208, 5.034, 8.43], [4.789, 0.526, 4.633], [5.046, 2.887, 9.756], [7.577, 9.927, 4.029], [4.984, 8.626, 6.008], [8.333, 2.644, 2.434], [3.235, 6.755, 7.334], [10.394, 2.7, 4.296], [0.508, 2.812, 1.984], [4.773, 5.633, 2.174], [5.753, 1.695, 1.524], [9.743, 9.502, 5.554], [7.807, 2.529, 8.385], [7.893, 1.164, 10.564], [4.082, 0.233, 10.081], [6.162, 9.301, 0.098], [1.064, 0.519, 6.185], [3.864, 0.427, 6.93], [0.871, 2.52, 7.306], [4.156, 9.845, 2.111], [9.792, 8.034, 2.718], [4.245, 7.734, 0.142], [6.329, 6.314, 10.574], [0.215, 8.809, 0.039], [7.843, 5.861, 2.173], [5.913, 6.009, 6.005], [5.875, 4.618, 8.024], [6.891, 0.198, 6.624], [3.418, 6.804, 4.593], [1.678, 0.331, 1.209]], "O": [[6.827, 4.515, 3.839], [8.184, 9.763, 1.59], [6.329, 2.896, 6.114], [0.997, 7.529, 5.739], [4.277, 4.155, 5.384], [8.134, 5.762, 7.686], [9.57, 3.905, 6.205], [3.73, 8.971, 8.488], [1.035, 6.368, 1.471], [9.566, 0.582, 8.166], [8.414, 9.298, 9.54], [1.88, 8.478, 2.254], [2.95, 3.649, 8.59], [6.075, 7.275, 3.747], [9.116, 6.952, 5.111]], "Si": [[0.575, 3.917, 3.299], [6.51, 3.499, 9.167], [4.469, 1.749, 0.271], [0.855, 10.451, 10.361], [4.428, 7.947, 7.502], [0.509, 7.896, 1.52], [1.408, 2.046, 0.78], [7.817, 5.652, 0.385], [8.909, 9.563, 3.01], [0.395, 4.122, 7.032], [0.549, 0.888, 7.793], [9.291, 6.617, 3.505], [2.318, 6.562, 5.924], [8.245, 10.516, 5.495], [2.489, 10.018, 2.458], [4.689, 6.065, 0.524], [9.57, 8.187, 9.547], [9.493, 6.065, 8.481], [8.256, 4.279, 3.012], [10.039, 7.93, 6.165], [3.178, 0.716, 5.265], [6.237, 5.841, 2.972], [7.623, 10.091, 0.123], [5.563, 4.318, 6.334], [2.73, 3.942, 5.083], [9.026, 1.614, 9.357], [3.332, 10.53, 8.529], [9.902, 1.88, 2.864], [7.392, 1.895, 6.833], [4.48, 9.435, 0.48], [5.076, 7.203, 5.06], [5.291, 10.34, 6.127], [6.559, 6.121, 7.584], [7.283, 2.4, 1.034], [5.859, 7.802, 9.94], [0.495, 10.406, 4.74]], "Zr": [[2.812, 6.23, 2.671], [2.378, 5.456, 8.745], [5.83, 0.157, 2.992]]}}, "run_times": ["melt and quench on the learned potential PET-MAD-S 1.6 (with VASP's single points, to correct its pressure), 6 runs (100 to 102 atoms): 6,770 to 7,861 s each on 4 vCPUs (AMD EPYC).", "r²SCAN+rVV10 relaxation in VASP, 6 runs (100 to 102 atoms): 237 to 538 s each on 16 vCPUs (AMD EPYC).", "r²SCAN response to a field in VASP, 4 runs (100 to 102 atoms): 1,034 to 1,569 s each on 16 vCPUs (AMD EPYC).", "r²SCAN+rVV10 force constants in VASP, 4 runs (100 to 102 atoms): 300 to 538 s each on 16 vCPUs (AMD EPYC, Intel Xeon).", "r²SCAN+rVV10 elastic constants in VASP, 6 runs (100 to 102 atoms): 491 to 1,056 s each on 16 vCPUs (AMD EPYC, Intel Xeon).", "HSE06 levels in VASP, 4 runs (100 to 102 atoms): 127 to 248 s each on 16 vCPUs (AMD EPYC).", "r²SCAN optical spectrum in VASP, 4 runs (100 to 102 atoms): 533 to 943 s each on 16 vCPUs (AMD EPYC)."]}